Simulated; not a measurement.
{"formula": "Co2Mn3S8", "space_group": "C2/m", "property": "altermagnetism and spin splitting", "method": {"name": "r²SCAN", "program": "dft", "known_error": "Its classing of a given order agreed with a second analysis for all 137 antiferromagnets in our tests, so it is as sure as the calculated order and structure."}, "notes": ["The remaining notes are on the crystal's structure and ground state.", "r²SCAN can choose the wrong magnetic order, or give one to a crystal that really has none."], "caution": "The crystal's structure or ground state is in some doubt; see the notes after the results.", "values": {"is_altermagnet": false, "largest_spin_moment_within_a_sphere_μB": 4.25}, "structure": {"cell": {"a": 11.63, "b": 6.73, "c": 6.217, "beta": 109.22}, "sites": [["Co", "4i", 0.2515, 0, 0.5117], ["Mn", "2a", 0, 0, 0], ["Mn", "4h", 0, 0.252, 0.5], ["S", "4i", 0.122, 0, 0.7261], ["S", "4i", 0.3738, 0, 0.2899], ["S", "8j", 0.1334, 0.241, 0.2902]], "relaxed_in": "r²SCAN", "starting_structure": "a calculated one from the Alexandria database"}, "ground_state": {"method": "r²SCAN", "program": "dft", "energy_above_hull_meV_per_atom": 56, "magnetic_order": "antiferromagnetic"}, "notes_on_the_results": {"notes": ["In the calculated order, spins are parallel out to 3.54 Å, and opposed in all of the Mn2–Mn2 pairs at 5.82 Å and in all of the Mn1–Mn2 pairs at 5.86 Å. An element's sites are numbered as they come in the structure. The real crystal's pattern can be another.", "It isn't an altermagnet, since a translation takes one spin's atoms to the other's, which makes the two spins' bands the same at every k-point. None of the orders that were searched is one.", "The remaining notes are on the crystal's structure and ground state.", "Without a U, the gap in r²SCAN of a compound with moments on an open d shell can be several times too narrow."]}}